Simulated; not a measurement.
{"formula": "KNa2InF6", "space_group": "R3", "property": "refractive index and optical absorption", "method": {"name": "r²SCAN by independent particles, moved to HSE06's gap, without excitons, local fields, phonons or spin–orbit coupling", "program": "dft", "known_error": "In our tests on 54 crystals with direct gaps over 1.2 eV, it missed the refractive index measured below the gap by 3% on average, while Abbe numbers were about a quarter too high, and absorption near the edge was often only half the measured."}, "notes": ["The onsets rest on HSE06's gap, which is too narrow in such halides, and leave out excitons, which lower a real edge and so take back part of that error. In our tests on five, that gap lay from 1.5 eV under the measured edge of absorption to 0.3 above it.", "The remaining notes are on the crystal's structure and ground state.", "The gap of a halide in r²SCAN is typically 25 to 35% too narrow, by our tests."], "structure": {"cell": {"a": 5.835, "c": 15.655}, "sites": [["K", "3a", 0, 0, 0], ["Na", "3a", 0, 0, 0.2094], ["Na", "3a", 0, 0, 0.7211], ["In", "3a", 0, 0, 0.5183], ["F", "9b", 0.0273, 0.3498, 0.12], ["F", "9b", 0.087, 0.7125, 0.2724]], "relaxed_in": "r²SCAN", "starting_structure": "a calculated one from the Alexandria database"}, "values": {"refractive_index_at_long_wavelengths": 1.38, "electronic_permittivity": 1.91, "refractive_index_at_589_nm": 1.39, "birefringence_at_long_wavelengths": 0.003, "birefringence_at_589_nm": 0.003, "abbe_number": 86, "onset_of_direct_absorption_at_1_per_μm_eV": 7.63, "onset_above_band_gap_eV": 0.17, "onset_of_direct_absorption_at_10_per_μm_eV": 8.1, "direct_absorption_at_589_nm_per_μm": 0, "efficiency_of_an_ideal_solar_cell_0.5_μm_thick_by_direct_absorption_percent": 0.0}, "ground_state": {"method": "r²SCAN", "program": "dft", "energy_above_hull_meV_per_atom": 32, "magnetic_order": "none"}, "notes_on_the_results": {"notes": ["Every transition is moved up by 1.38 eV, which makes the least direct gap 7.51 eV, as in HSE06. The band gap in HSE06 is 7.47 eV, and without phonons nothing is absorbed between the two.", "The transition across r²SCAN's least direct gap, at Γ, is weak: its Kane energy 2|p|²/m is 0.67 eV, as a mean over polarisations (1.0 across c and 0.00 along c). That is summed over the 2 transitions within about 0.03 eV of the lowest. The first transition at that point whose mean Kane energy is 1 eV or more lies 0.21 eV higher.", "Some polarisation reaches 1 per μm at 7.56 eV, and at 7.71 eV all of them do, a spread of 0.14 eV. By axis, it is first reached at 7.56 eV across c and 7.71 eV along c.", "Up to 15 eV, the mean ε₂, smoothed by 0.1 eV, has peaks of 1.2 at 9.5 eV, 1.1 at 10.9 eV, 0.93 at 11.3 eV and 1.3 at 13.1 eV."]}, "run_times": {"this_property": ["HSE06 single point with band energies (10 atoms, 50 k-points, bands at 3 k-points): 17 s on 16 vCPUs (Intel Xeon).", "r²SCAN single point with independent-particle optics (10 atoms, 5×5×5 k-mesh, 76 bands, k·p interpolation between the k-points): 55 s on 4 vCPUs (Intel Xeon).", "r²SCAN single point with independent-particle optics (10 atoms, 5×5×5 k-mesh, 1 k-point for the optics, 23 empty bands): 15 s on 4 vCPUs (Intel Xeon).", "Together these used 9.2 vCPU-minutes."]}}